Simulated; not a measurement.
{"formula": "Ag2MgSnS4", "space_group": "P-42m", "property": "point defect", "of": {"defect": "Sn on Mg's site"}, "method": {"name": "HSE06 supercell at one k-point, with the atoms held where r²SCAN left them after a search in PBEsol, and corrected for its size", "program": "VASP 6.6.1, with our DFT code for the band gap and the permittivities, and pydefect 0.10.1 for the correction"}, "notes": ["Charges from +2 to 0 were calculated, in a supercell of 48 atoms whose images lie 10.0 Å apart. There, at one mean-value k-point, away from Γ, VASP relaxed ten defect structures with PBEsol, and then, with r²SCAN, the best at each charge that the defect held. A relaxation stops, often at its first step in the second functional, once it is predicted to gain under 4 meV more in the first or 8 meV in the second, and that gain is counted. One that runs out of steps may have up to 50 meV left. The size correction (after Kumagai and Oba) uses a static permittivity of 8.3 to 8.6 by axis.", "Only the nearest neighbours are listed, so longer bonds may be left out.", "The remaining notes are on the crystal's structure and ground state.", "r²SCAN puts Cu's and Ag's filled d levels too high, so such a compound's gap is typically 0.6 to 1.1 eV too narrow, and can close."], "caution": "Some of these results are doubtful; see the notes after them.", "structure": {"cell": {"a": 5.65, "c": 5.98}, "sites": [["Ag", "2e", 0.5, 0, 0], ["Mg", "1b", 0.5, 0.5, 0.5], ["Sn", "1c", 0, 0, 0.5], ["S", "4n", 0.2471, 0.2471, 0.2653]], "relaxed_in": "r²SCAN", "starting_structure": "a calculated one, made by putting other elements into a structure from the Materials Project or the Crystallography Open Database and relaxing it with the learned potential PET-OMat"}, "values": {"host_band_gap_eV": 1.59, "stable_charges": [2, 1, 0], "further_charges_may_be_stable": true, "transition_levels": [{"charges": "+2/+1", "above_valence_band_eV": 0.82, "below_conduction_band_eV": 0.78}, {"charges": "+1/0", "above_valence_band_eV": 0.86, "below_conduction_band_eV": 0.73}]}, "ground_state": {"method": "r²SCAN", "program": "our DFT code", "energy_above_hull_meV_per_atom": 22, "magnetic_order": "none"}, "notes_on_the_results": {"notes": ["VASP then ran HSE06 on three of the defect's structures and on the perfect cell, with the atoms held. Those are the states that were stable in r²SCAN or might become so, and the hybrid hasn't tested any other charge. The valence-band top is the perfect cell's highest level, moved by r²SCAN's step from its k-point to the true top, and the gap of 1.6 eV is HSE06's by our DFT code. These values leave out spin–orbit coupling, which narrows the ground state's gap by 0.02 eV.", "As the Fermi level rises through the gap, the defect's charge goes from +2 to +1, then 0. (+2/+1) lies 0.82 eV above the valence-band top and 0.78 eV below the conduction-band bottom. (+1/0) lies 0.86 eV above the valence-band top and 0.73 eV below the conduction-band bottom. No negative state was found to be stable in the gap.", "Counting from the valence-band top, the study from r²SCAN's energies, in the same gap, has (+2/+1) at 0.77 eV; (+1/0) at 0.86 eV.", "At a charge of +2, it has 4 S at 2.46 Å, where Mg had 4 S at 2.46 Å. At a charge of +1, with one unpaired electron and 87% of the atoms' spin on one Sn and four S, it has 4 S at 2.60 Å, where Mg had 4 S at 2.46 Å. At a charge of 0, it has 4 S at 2.75 to 2.80 Å, where Mg had 4 S at 2.46 Å, and lies 0.3 Å off the site.", "No run was made at a negative charge, since the search stops where PBEsol shows no level of the defect's own for more electrons, so such a state isn't ruled out.", "The charge +1 is stable by only 0.02 eV, which is within this method's error, so it may not be stable at all.", "The remaining notes are on the crystal's structure and ground state.", "Another structure of this formula, one from Alexandria in space group I-4, lies 17 meV per atom below the crystal."], "on_the_method": {"known_error": "This sort of defect wasn't checked systematically, but donors' levels deeper than 0.1 eV were 0.3 eV from measured ones on average, and anion vacancies' 0.5 eV."}}, "run_times": {"this_property": ["Our DFT code, r²SCAN single point (8 atoms, 48 k-points): 9 s on 4 vCPUs (Intel Xeon).", "Our DFT code, HSE06 single point with band energies (8 atoms, 5×5×5 k-mesh, bands at 3 k-points): 49 s on 16 vCPUs (AMD EPYC).", "Our DFT code, r²SCAN single point with band energies (8 atoms, 5×5×5 k-mesh, bands at 4 k-points): 13 s on 4 vCPUs (Intel Xeon).", "Our DFT code, r²SCAN DFPT Γ-point phonons, permittivity and Born charges with their ground state (8 atoms, 128 k-points, further k-points of its own for the field's response): 35 s on 16 vCPUs (AMD EPYC).", "pydefect, finite-size charge corrections, 10 runs: 2 to 4 s each on 4 vCPUs, summing to 28 s.", "Its runs, timed or not, include those on the perfect crystal, and the semilocal search for the defect's structures."]}}